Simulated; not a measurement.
{"formula": "Ba2Sr3Al6", "space_group": "P-6m2", "property": "Bader charges", "method": {"name": "r²SCAN, with Bader's analysis of the density", "program": "our DFT code", "known_error": "In our tests on over 100 crystals, our DFT code's and VASP's mean charges of an element differed by 0.01 e in the median, and by about 0.3 e at most, in perchlorates, where our DFT code's match a calculation with all the electrons."}, "notes": ["Sites are numbered by element in the order of the structure's list, and are given only where an element's atoms differ by 0.05 e or more.", "A Bader charge is not an oxidation state: in a salt it's usually smaller, and in an alloy it also counts how the atoms share the space.", "Our own script averages the atoms' charges, and gives any maximum of the density on a bond between two like atoms of a non-metal or metalloid to those atoms.", "Electrons between the atoms, as in an electride, count as an atom's unless the density has a maximum there."], "caution": "The crystal's structure or ground state is in some doubt; see the notes after the results.", "values": {"mean_charges_e": {"Ba": 1.03, "Sr": 1.24, "Al": -0.96}, "charges_of_unlike_sites_e": {"Al1": -2.09, "Al2": -0.98, "Al3": -0.58}, "mean_basin_volumes_Å3": {"Ba": 32.2, "Sr": 22.2, "Al": 33.8}}, "structure": {"cell": {"a": 5.918, "c": 10.997}, "sites": [["Ba", "2g", 0, 0, 0.1961], ["Sr", "1c", "1/3", "2/3", 0], ["Sr", "2i", "2/3", "1/3", 0.3289], ["Al", "1e", "2/3", "1/3", 0], ["Al", "2h", "1/3", "2/3", 0.3143], ["Al", "3k", 0.1595, 0.8405, 0.5]], "relaxed_in": "r²SCAN", "starting_structure": "a calculated one from the Open Quantum Materials Database"}, "ground_state": {"method": "r²SCAN", "program": "our DFT code", "energy_above_hull_meV_per_atom": 17, "magnetic_order": "ferromagnetic", "kind_of_order_is_decided_in_this_method": false}, "notes_on_the_results": {"notes": ["The remaining notes are on the crystal's structure and ground state.", "The magnetic order is undecided, since the lowest states are too close to rank with confidence. DFT often gives a metal weak moments that the real one lacks, so this one's may not be real."]}, "run_times": {"this_property": ["Our DFT code, r²SCAN single point with Bader charges (11 atoms, 405 k-points, spin-polarised): 33 s on 16 vCPUs (AMD EPYC)."]}}